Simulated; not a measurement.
{"formula": "LiB6C", "space_group": "Amm2", "property": "lattice thermal conductivity", "of": {"temperature_K": 600}, "method": {"name": "the phonons' Boltzmann equation with three-phonon, four-phonon and isotope scattering, and wave-like tunnelling between branches, on forces from r²SCAN", "program": "The DFT code, phono3py 4.13 and FourPhonon 1.3, with our own scripts for the force constants", "known_error": "In our test of r²SCAN near 300 K on 44 crystals that are bonded in three dimensions, it lay typically 13% above single crystals' measured values and 50% above polycrystals', and one in ten was off by a factor of 2."}, "notes": ["The conductivity is a mean over directions, for the perfect lattice as it is at 0 K, whether or not that survives to this temperature.", "The force constants were fitted to the forces in 86 randomly displaced supercells, with Born charges found by perturbation theory with r²SCAN.", "The strongest bonds set the cubic forces' share, which says little of a loosely held atom.", "The carriers' medians are weighted by the heat that each mode carries, and that of the free path needn't be the product of the other two. These medians follow whichever modes still carry the heat, so more scattering can raise them.", "Branches are counted from the lowest at each wavevector.", "The phonons' mesh has 490 wavevectors, and a listed mode's share of the heat is that of all its equivalent wavevectors together. The modes nearest Γ also stand for the longer waves that the mesh misses, so their shares, and those of the lowest frequencies, depend on the mesh.", "Tunnelling between branches is in the conductivity, and is left out of the shares of the heat and of the medians.", "The crystal is taken as perfectly ordered, and any mixing of its elements on one kind of site, as in a solid solution, would usually lower the conductivity, and greatly if their masses differ widely.", "An element's sites are numbered in the order in which the structure lists them.", "Wavevectors q are in the reciprocal axes of the conventional cell. After ≡ comes the shortest equivalent one.", "The remaining notes are on the crystal's structure and ground state.", "The gap in r²SCAN is typically 20 to 30% too narrow, by our tests."], "values": {"conductivity_W_per_m_K": 21, "conductivity_by_axis_W_per_m_K": {"a": 23, "b": 16, "c": 25}, "isotopically_pure_conductivity_W_per_m_K": 23, "conductivity_in_100_nm_grains_W_per_m_K": 13, "conductivity_by_axis_within_one_100_nm_grain_W_per_m_K": {"a": 15, "b": 8.8, "c": 15}, "frequency_below_which_heat_is_carried_in_100_nm_grains_cm-1": {"50%": 207, "90%": 617}, "percent_of_heat_by_the_lowest_three_branches_in_100_nm_grains": 62, "lattice_thermal_diffusivity_mm2_per_s": 4.9, "isochoric_heat_capacity_MJ_per_m3_K": 4.37, "heat_carriers": {"median_free_path_nm": 66, "median_speed_km_per_s": 8.5, "median_lifetime_ps": 7.3, "percent_of_heat_capacity_that_carries_half_the_heat": 0.32}, "frequency_below_which_heat_is_carried_cm-1": {"50%": 156, "90%": 462}, "percent_of_heat_by_frequency_cm-1": {"0 to 100": 15, "100 to 200": 49, "200 to 300": 14, "300 to 400": 7, "400 to 500": 6, "500 to 600": 2, "600 to 700": 3, "over 700": 3}, "percent_of_heat_by_branch": {"1": 22, "2": 30, "3": 25, "4": 2, "5": 1, "6": 2, "7 to 48": 18}, "modes_that_carry_the_most_heat": [{"branch": 2, "at": "q = (0, 0, 1/7)", "equivalent_wavevectors": 2, "frequency_cm-1": 91, "speed_km_per_s": 11, "lifetime_ps": 30, "percent_of_heat": 4.2}, {"branch": 3, "at": "q = (0, 0, 1/7)", "equivalent_wavevectors": 2, "frequency_cm-1": 132, "speed_km_per_s": 15, "lifetime_ps": 14, "percent_of_heat": 4.0}, {"branch": 3, "at": "q = (0, 1/5, 0)", "equivalent_wavevectors": 2, "frequency_cm-1": 94, "speed_km_per_s": 12, "lifetime_ps": 24, "percent_of_heat": 3.6}, {"branch": 2, "at": "q = (0, 1/5, 1/7)", "equivalent_wavevectors": 4, "frequency_cm-1": 105, "speed_km_per_s": 9.8, "lifetime_ps": 17, "percent_of_heat": 3.3}, {"branch": 3, "at": "q = (1/7, 0, 0)", "equivalent_wavevectors": 2, "frequency_cm-1": 159, "speed_km_per_s": 15, "lifetime_ps": 9.5, "percent_of_heat": 3.3}, {"branch": 3, "at": "q = (1/7, 1/5, 0)", "equivalent_wavevectors": 4, "frequency_cm-1": 170, "speed_km_per_s": 14, "lifetime_ps": 7.0, "percent_of_heat": 3.3}, {"branch": 3, "at": "q = (0, 1/5, 1/7)", "equivalent_wavevectors": 4, "frequency_cm-1": 155, "speed_km_per_s": 14, "lifetime_ps": 8.4, "percent_of_heat": 3.2}, {"branch": 2, "at": "q = (1/7, 1/5, 1/7)", "equivalent_wavevectors": 8, "frequency_cm-1": 148, "speed_km_per_s": 9.3, "lifetime_ps": 8.8, "percent_of_heat": 3.0}], "heat_capacity_weighted_anharmonic_linewidth_percent_of_frequency": 1.5, "cubic_forces_at_classical_thermal_displacements_percent_of_harmonic": 17, "four_phonon_percent_of_heat_carrying_phonons_scattering": 8, "tunnelling_percent_of_conductivity": 5}, "structure": {"cell": {"a": 4.693, "b": 8.987, "c": 5.635}, "sites": [["Li", "4d", 0, 0.206, 0], ["B", "4c", 0.3171, 0, 0.0634], ["B", "4c", 0.3166, 0, 0.578], ["B", "4e", 0.5, 0.1694, 0.158], ["B", "4e", 0.5, 0.169, 0.4829], ["B", "8f", 0.1937, 0.0978, 0.3214], ["C", "4c", 0.146, 0, 0.8194]], "relaxed_in": "r²SCAN", "starting_structure": "a calculated one from the Materials Project"}, "ground_state": {"method": "r²SCAN", "program": "dft", "energy_above_hull_meV_per_atom": 0, "magnetic_order": "none"}, "notes_on_the_results": {"notes": ["The conductivity would be 10% higher without four-phonon scattering, and unchanged in the relaxation-time approximation.", "Our own correction for the longest sound waves, which phono3py's mesh samples poorly, gives 19% of the conductivity.", "The grains' walls are taken to scatter every phonon. The conductivity in grains includes 1.1 W/(m K) of tunnelling, which was calculated again with the walls' scattering added to the modes' widths. The values by axis within one grain include tunnelling.", "Tunnelling isn't calculated again for the mean values without four-phonon scattering and with one isotope of each element, but is held at 1.1 W/(m K).", "By the fitted force constants, the lowest optical mode at Γ is 265 cm⁻¹, moving the atoms mostly along a, with 98% of its kinetic energy on Li; and the lowest mode of the waves that double the cell, at the zone-boundary point q = (0, 0, 1) ≡ (0, 1, 0), is 201 cm⁻¹, moving the atoms mostly along a, with 66% of its kinetic energy on B (24% on B5 and 16% on B2), 20% on C and 14% on Li. A mode can be low because its atoms are heavy, so these shares needn't show which atom is held most loosely.", "A separate calculation of its harmonic spectrum, by frozen waves, found no imaginary mode at its own wavevectors."]}, "run_times": {"this_property": ["Drawing of randomly displaced supercells: 2 s on 4 vCPUs (Intel Xeon).", "r²SCAN single point, 88 runs: from 4 s (48 atoms, 18 k-points) to 16 s (80 atoms, 36 k-points) on 16 vCPUs, summing to 12 min.", "r²SCAN single point, 2 runs (48 atoms, 16 k-points): 12 s each on 4 vCPUs (AMD EPYC).", "r²SCAN DFPT permittivity and Born charges with their ground state (16 atoms, 120 k-points, further k-points of its own for the field's response): 18 s on 16 vCPUs (AMD EPYC).", "phono3py and FourPhonon, phonon Boltzmann transport with three-phonon scattering and randomly sampled four-phonon processes, after a fit of force constants to given forces (16 atoms, 490 three-phonon q-points): 4.2 min on 16 vCPUs (Intel Xeon).", "Together these used 4.4 vCPU-hours."]}}